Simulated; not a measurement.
{"formula": "Cu2HgSnSe2S2", "space_group": "Fmm2", "property": "Seebeck coefficient against doping and temperature", "of": {"carriers": "electrons"}, "method": {"name": "Boltzmann equation at a constant relaxation time, on HSE06's bands with spin–orbit coupling, as our own script fitted them to its levels and r²SCAN's", "program": "The DFT code and BoltzTraP2 26.3.1", "known_error": "In our tests on five undoped semimetals at 300 K, it had the wrong sign in two, and missed the measured coefficients by 8 to 79 μV/K, while it gave another, Fe₂VAl, a false gap of about 1 eV. In later tests with the DFT code on ScAs and WSi₂, whose bands overlap by over 1 eV, it had the right signs, and missed their small coefficients by up to 7 μV/K. In our tests on 16 doped crystals with gaps under 1 eV in r²SCAN, it missed 66 measured coefficients by 20 μV/K in the median, and nine in ten by under 70."}, "notes": ["BoltzTraP2 interpolated the bands from 273 k-points that symmetry leaves distinct, and misses further points near the edges by about 1 meV.", "The undoped values hang on the gap, and the coefficient above all on the assumption that electrons and holes have the same relaxation time. At 300 and 600 K they hold only for a perfect crystal, since a real one's defects can outnumber so few carriers. At 300 K the coefficient can be tens of μV/K off, since the sums count no state over 18 kT from the Fermi level.", "Each mass is that of one parabolic band with as many electrons and the same conductivity or Seebeck coefficient. Those are of the electrons alone, and count the undoped crystal's own among them.", "The values without an axis are for grains of all orientations side by side.", "While one sign of carrier conducts, the coefficient depends on how the relaxation time changes with energy, and not on its length. The second set of values has scattering in proportion to the density of states, which in doped crystals missed measurements by more, nearly always falling short, and sometimes had the wrong sign.", "Doping only moves the Fermi level in the static crystal's bands, which is crude at 10²¹ per cm³. Phonon drag and polarons are left out, and whether the crystal can be so doped or so heated isn't calculated.", "The remaining notes are on the crystal's structure and ground state.", "r²SCAN puts Cu's and Ag's filled d levels too high, so such a compound's gap is typically 0.6 to 1.1 eV too narrow, and can close."], "caution": "Some of these results are doubtful; see the notes after them.", "structure": {"cell": {"a": 8.085, "b": 8.092, "c": 11.226}, "sites": [["Cu", "8b", 0.25, 0.25, 0], ["Hg", "4a", 0, 0, 0.2313], ["Sn", "4a", 0, 0, 0.7334], ["Se", "8c", 0, 0.2435, 0.8793], ["S", "8d", 0.2387, 0, 0.5965]], "relaxed_in": "r²SCAN", "starting_structure": "a calculated one from the Open Quantum Materials Database"}, "values": {"net_doping_per_cm3": [1e+18, 1e+19, 1e+20, 1e+21], "seebeck_coefficient_microvolt_per_K": {"300 K": [-198, -68, -25, null], "600 K": [-291, -129, -54, null], "900 K": [-258, -180, -85, null]}, "seebeck_coefficient_with_scattering_by_density_of_states_microvolt_per_K": {"300 K": [-147, -27, 7, null], "600 K": [-226, -66, 8, null], "900 K": [-242, -104, 3, null]}, "seebeck_coefficient_by_axis_microvolt_per_K": {"a": {"300 K": [-199, -69, -26, null], "600 K": [-292, -130, -57, null], "900 K": [-245, -181, -89, null]}, "b": {"300 K": [-201, -69, -24, null], "600 K": [-294, -130, -52, null], "900 K": [-267, -180, -83, null]}, "c": {"300 K": [-195, -67, -24, null], "600 K": [-289, -128, -53, null], "900 K": [-262, -178, -84, null]}}, "conductivity_over_relaxation_time_1e18_per_ohm_m_s": {"300 K": [0.26, 2.0, 12, null], "600 K": [0.22, 1.9, 12, null], "900 K": [0.32, 1.7, 11, null]}, "conductivity_over_relaxation_time_by_axis_1e18_per_ohm_m_s": {"a": {"300 K": [0.24, 2.0, 12, null], "600 K": [0.21, 1.8, 11, null], "900 K": [0.31, 1.7, 11, null]}, "b": {"300 K": [0.24, 2.0, 11, null], "600 K": [0.21, 1.8, 11, null], "900 K": [0.3, 1.7, 11, null]}, "c": {"300 K": [0.29, 2.2, 12, null], "600 K": [0.24, 2.1, 12, null], "900 K": [0.34, 1.9, 12, null]}}, "undoped_seebeck_coefficient_microvolt_per_K": {"300 K": -702, "600 K": -330, "900 K": -206}, "undoped_seebeck_coefficient_with_scattering_by_density_of_states_microvolt_per_K": {"300 K": -908, "600 K": -438, "900 K": -281}, "undoped_seebeck_coefficient_by_axis_microvolt_per_K": {"a": {"300 K": -605, "600 K": -284, "900 K": -175}, "b": {"300 K": -788, "600 K": -365, "900 K": -226}, "c": {"300 K": -721, "600 K": -341, "900 K": -218}}, "undoped_conductivity_over_relaxation_time_1e18_per_ohm_m_s": {"300 K": 3.4e-05, "600 K": 0.02, "900 K": 0.22}, "undoped_conductivity_over_relaxation_time_by_axis_1e18_per_ohm_m_s": {"a": {"300 K": 3.4e-05, "600 K": 0.02, "900 K": 0.21}, "b": {"300 K": 3e-05, "600 K": 0.019, "900 K": 0.2}, "c": {"300 K": 3.8e-05, "600 K": 0.022, "900 K": 0.23}}, "undoped_carriers_of_each_sign_per_cm3": {"300 K": 120000000000000.0, "600 K": 7.8e+16, "900 K": 9.6e+17}, "fermi_level_above_the_conduction_band_bottom_eV": {"300 K": [0.01, 0.15, 0.48, null], "600 K": [-0.04, 0.12, 0.47, null], "900 K": [-0.09, 0.09, 0.44, null]}, "conductivity_mass_in_electron_masses": {"300 K": [0.11, 0.14, 0.24, null], "600 K": [0.13, 0.15, 0.24, null], "900 K": [0.15, 0.16, 0.25, null]}, "seebeck_mass_in_electron_masses": {"300 K": [0.094, 0.11, 0.18, null], "600 K": [0.1, 0.12, 0.2, null], "900 K": [0.12, 0.13, 0.21, null]}, "highest_power_factor_over_relaxation_time_1e10_W_per_m_K2_s": {"300 K": 1.1, "600 K": 3.7, "900 K": 9.2}, "doping_at_that_power_factor_per_cm3": {"300 K": 3e+18, "600 K": 1e+20, "900 K": 1e+20}, "seebeck_coefficient_at_that_power_factor_microvolt_per_K": {"300 K": -134, "600 K": -54, "900 K": -82}, "with_a_coefficient_of_at_least_100_microvolt_per_K": {"highest_power_factor_over_relaxation_time_1e10_W_per_m_K2_s": {"600 K": 3.2, "900 K": 6.7}, "doping_at_that_power_factor_per_cm3": {"600 K": 1e+19, "900 K": 5e+19}, "seebeck_coefficient_at_that_power_factor_microvolt_per_K": {"600 K": -125, "900 K": -101}}, "gap_of_these_bands_eV": 0.54}, "ground_state": {"method": "r²SCAN", "program": "dft", "energy_above_hull_meV_per_atom": 25, "magnetic_order": "none"}, "notes_on_the_results": {"notes": ["The bands are r²SCAN's, corrected by a fit to HSE06's own levels at 62 k-points. Near the edges the fit misses a point that is left out of it by about 11 meV, on average.", "The bands have a gap of 0.54 eV, against a gap of 0.06 eV in r²SCAN with spin–orbit coupling. HSE06 was made self-consistent on a thin k-mesh, which can widen a narrow gap by about 0.05 eV.", "Within 0.3 eV of their bottom, the conduction bands have minima at Γ (one valley).", "The undoped crystal's own electrons and holes change the coefficient by 10 μV/K or more up to 10¹⁸ per cm³ at 900 K, and the second set's often at heavier doping and lower temperature too. Those values hang on the gap, and on giving electrons and holes the same relaxation time.", "A null Seebeck coefficient at one doping is where the Fermi level would lie over 0.5 eV beyond the gap, which wasn't calculated.", "The highest power factor is sought among the dopings of 10¹⁷ to 10²¹ per cm³ that give the coefficient the carriers' own sign, and leave the Fermi level within 0.5 eV of the gap. At 600 and 900 K it is still rising at one of those limits. At 600 and 900 K its coefficient is under 100 μV/K in size, so the carriers' own conduction of heat would leave a poor thermoelectric."]}, "run_times": {"this_property": ["r²SCAN+SOC single point with band energies, 8 runs (8 atoms, 288 k-points): from 26 s (bands at 27 k-points) to 49 s (bands at 106 k-points) on 16 vCPUs (AMD EPYC), summing to 4.2 min.", "Gaussian-process model of a hybrid's correction to the bands, 4 runs: 2 s each on 4 vCPUs (Intel Xeon), summing to 8 s.", "HSE06+SOC single point with band energies, 3 runs (8 atoms, 16 k-points, light settings): from 2.1 min to 2.6 min (both of those: bands at 17 k-points) on 16 vCPUs (AMD EPYC), summing to 6.9 min.", "BoltzTraP2, band interpolation and Boltzmann transport (8 atoms, 10 bands, 273 irreducible k-points): 11 s on 4 vCPUs (Intel Xeon).", "BoltzTraP2, band interpolation and search for valleys (8 atoms, 10 bands, 273 irreducible k-points): 11 s on 4 vCPUs (Intel Xeon).", "Together these used 3.0 vCPU-hours."]}}